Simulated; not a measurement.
{"material": "amorphous Hf₉₄Y₆ oxide", "nominal_atomic_percent": {"Hf": 31.65, "O": 66.33, "Y": 2.02}, "how_its_cells_were_made": "The learned potential PET-MAD-S 1.6 cooled 6 melts of about 101 atoms (starting temperature 4400 to 4500 K) at 96 to 300 K/ps, with its pressure corrected to DFT's, to 45% of their starting temperature, and then to 300 K in a few ps. VASP, in r²SCAN+rVV10 without spin, then relaxed each glass's atoms and volume at 0 K. Springs kept the hot anions from pairing. So fast a quench leaves more disorder than a real glass has, and the composition may really crystallise or unmix.", "cell": "Number 2 of 6. One cell's values scatter about the glass's.", "atoms_in_the_cell": {"Hf": 32, "O": 67, "Y": 2}, "structure": {"method": "A learned potential's quench, last relaxed in r²SCAN+rVV10 by our DFT code.", "cubic_cell_side_angstrom": 10.782, "positions_angstrom": {"Hf": [[8.01, 8.41, 9.96], [1.14, 4.0, 7.4], [5.45, 0.33, 6.35], [4.72, 5.7, 5.94], [2.24, 2.17, 1.78], [10.61, 6.07, 5.61], [8.19, 0.53, 8.58], [4.53, 5.15, 1.63], [9.75, 5.38, 9.39], [9.29, 6.18, 2.13], [0.08, 9.33, 7.98], [2.47, 6.55, 8.72], [10.61, 3.19, 3.87], [6.83, 2.99, 10.2], [8.96, 1.05, 1.24], [8.16, 8.99, 2.76], [4.47, 8.67, 0.86], [4.06, 2.85, 7.83], [5.81, 0.62, 2.32], [4.41, 2.65, 4.42], [5.19, 8.68, 8.3], [5.24, 8.6, 4.06], [3.79, 0.56, 9.9], [5.71, 5.91, 9.33], [0.28, 1.56, 9.63], [0.01, 9.0, 4.61], [2.36, 7.57, 3.0], [1.29, 5.17, 1.0], [1.0, 9.84, 1.05], [8.35, 1.12, 4.61], [7.32, 4.07, 3.75], [1.69, 1.0, 5.49]], "O": [[1.37, 5.98, 7.02], [9.6, 5.21, 7.24], [1.9, 2.23, 3.83], [8.94, 1.92, 10.15], [9.92, 5.01, 0.59], [5.35, 8.98, 6.25], [7.11, 7.95, 4.29], [4.93, 7.03, 1.99], [5.16, 4.3, 3.33], [8.09, 10.35, 10.48], [2.55, 0.32, 0.88], [8.97, 2.49, 2.83], [1.63, 8.25, 8.37], [10.0, 7.94, 6.35], [9.57, 5.08, 3.95], [8.49, 3.06, 5.31], [9.62, 7.33, 9.47], [1.05, 5.68, 9.82], [6.18, 9.26, 2.18], [10.18, 0.71, 7.99], [2.73, 5.69, 2.4], [0.55, 6.75, 1.95], [7.56, 0.4, 6.38], [5.76, 4.58, 0.08], [9.8, 9.99, 1.73], [0.6, 4.13, 5.46], [6.61, 5.17, 5.4], [0.45, 10.17, 9.87], [5.05, 10.71, 0.58], [5.4, 2.38, 6.27], [6.91, 7.39, 8.11], [4.33, 6.83, 7.7], [2.88, 4.39, 8.32], [6.45, 2.19, 3.86], [2.24, 1.82, 9.54], [8.96, 9.88, 4.66], [10.72, 3.45, 8.9], [10.46, 1.32, 4.77], [0.27, 1.36, 0.95], [6.31, 10.3, 8.35], [3.82, 9.29, 9.63], [3.9, 6.29, 10.27], [6.93, 1.89, 1.06], [7.25, 2.3, 8.33], [3.74, 9.14, 2.85], [0.71, 3.63, 2.13], [2.98, 3.77, 0.87], [1.16, 7.28, 4.63], [4.97, 2.29, 9.64], [4.03, 0.66, 7.83], [3.65, 4.11, 5.66], [2.36, 8.31, 0.96], [2.05, 2.27, 6.93], [7.75, 4.82, 9.35], [8.79, 9.35, 8.19], [1.22, 9.51, 3.14], [4.14, 1.8, 2.54], [8.33, 7.72, 1.13], [5.77, 10.59, 4.34], [9.56, 7.69, 3.55], [0.95, 10.02, 6.19], [4.01, 7.04, 4.65], [5.98, 7.94, 10.23], [7.55, 5.16, 2.19], [5.48, 4.54, 7.84], [3.63, 0.83, 5.2], [7.82, 0.26, 2.78]], "Y": [[7.64, 4.04, 7.07], [7.82, 8.66, 6.29]]}}, "density": {"method": "The volume that VASP's r²SCAN+rVV10 gave after the learned potential's quench.", "known_error": "It was 4% from the measured density (root mean square) in 45 oxide glasses and dense films.", "g_per_cm3": 9.22}, "thermal_conductivity": {"method": "Calculated by the harmonic theory of Allen and Feldman, in r²SCAN+rVV10 without spin, by our plane-wave PAW DFT code. That relaxed the cell's atoms again at its volume, to 0.003 eV/Å, and found its force constants by perturbation theory, at 500 eV and Γ. They were interpolated to 4×4×4 wavevectors, with the long-ranged forces of the Born charges. A mode's diffusivity sums its couplings to the others by the heat flux, and we gave that sum's delta function a Gaussian's standard deviation of 1.1 meV, which is four spacings of the lower half of the modes. The modes have Bose–Einstein statistics, and the structure is frozen at every temperature. Anharmonicity, the long free paths of sound waves, any electrons' heat and a film's interfaces are left out.", "known_error": "It usually reads low, and it failed its check on films. For about 55 bulk oxide glasses at room temperature, it gave a median 0.8 of the measured value, and 0.65 to 1.1 for eight in ten. About a quarter of those were measured as diffusivities, which we multiplied by our own heat capacities. For 19 oxide and nitride films the median was 0.8 too, but that range was 0.5 to 1.6, and it predicted the changes between one laboratory's films no better than assuming none. In–Zn and In–Ga–Zn oxides read 0.45 to 0.75, and no oxide of Hf or Zr could be checked. Other temperatures are nearly unchecked, and the cold values can be much lower still, as Si₃N₄'s was at 100 K.", "at_300_k_w_per_m_k": 0.813, "along_x_y_and_z_at_300_k_w_per_m_k": [0.803, 0.809, 0.828], "by_temperature_w_per_m_k": {"100 K": 0.403, "150 K": 0.552, "200 K": 0.668, "250 K": 0.753, "300 K": 0.813, "400 K": 0.889, "500 K": 0.931, "600 K": 0.956}}, "dielectric_response": {"method": "Perturbation theory in r²SCAN+rVV10 by our DFT code, on a shifted 2×2×2 mesh, with the ions' part from the harmonic modes at Γ. One soft mode can dominate that part in a cell.", "known_error": "These weren't themselves checked against measurements. In 356 oxide cells both constants were a median 2% above those of a method in VASP, whose static constant erred by about 25% against measured oxides. That one was 1.6 to 1.8 times too high for five of nine films with much La or Zr, and only 0.4 to 0.6 of the four highest measured constants, those of Nb₂O₅, SrTa₂O₆, LaLuO₃ and a bismuth borate.", "electronic_dielectric_constant": 4.35, "static_dielectric_constant": 19.5, "mean_born_charges_e": {"Hf": 4.95, "O": -2.48, "Y": 3.94}}, "notes_on_the_results": {"remarks": ["3 of the 6 melts showed Bragg peaks at first, and ended amorphous only when cooled again, faster."]}, "run_times": ["r²SCAN+rVV10 relaxation, perturbation theory with a field and Allen–Feldman sums in our DFT code (101 atoms): 860 s on 16 vCPUs (AMD EPYC)."]}